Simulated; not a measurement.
{"formula": "LuPt2B", "space_group": "P6_222", "property": "Bader charges", "method": {"name": "r²SCAN, with Bader's analysis of the density", "program": "our DFT code", "known_error": "In our tests on over 100 crystals, our DFT code's and VASP's mean charges of an element differed by 0.01 e in the median, and by about 0.3 e at most, in perchlorates, where our DFT code's match a calculation with all the electrons."}, "notes": ["A Bader charge is not an oxidation state: in a salt it's usually smaller, and in an alloy it also counts how the atoms share the space.", "Our own script averages the atoms' charges, and gives any maximum of the density on a bond between two like atoms of a non-metal or metalloid to those atoms.", "Electrons between the atoms, as in an electride, count as an atom's unless the density has a maximum there.", "The values leave out spin–orbit coupling."], "structure": {"cell": {"a": 5.248, "c": 7.929}, "sites": [["Lu", "3c", 0.5, 0, 0], ["Pt", "6i", 0.1521, 0.3042, 0], ["B", "3d", 0.5, 0, 0.5]], "relaxed_in": "r²SCAN", "starting_structure": "a calculated one from the Materials Project"}, "values": {"mean_charges_e": {"Lu": 1.83, "Pt": -1.09, "B": 0.34}, "mean_basin_volumes_Å3": {"Lu": 13.5, "Pt": 21.4, "B": 6.7}}, "ground_state": {"method": "r²SCAN", "program": "our DFT code", "energy_above_hull_meV_per_atom": 0, "magnetic_order": "none"}, "run_times": {"this_property": ["Our DFT code, r²SCAN single point with Bader charges (12 atoms, 700 k-points): 42 s on 4 vCPUs (AMD EPYC)."]}}